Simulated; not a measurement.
{"property": "capture of carriers at a defect's level", "host": "rutile SnO₂", "formula": "SnO2", "space_group": "P4_2/mnm", "defect": "S on a site of O", "symbol": "S_O", "level": "(+1/0)", "series": ["Capture at the levels of S_O in rutile SnO₂", "Capture at the (+1/0) level of S_O in rutile SnO₂, alone and with a neighbouring defect", "Capture at the (+1/0) level of defects on a site of O in rutile SnO₂", "Capture at the (+1/0) level of S on an anion's site, in several hosts"], "method": "Every value is calculated by DFT, and not measured, in our plane-wave PAW DFT code. Each is under its method's name: the screened hybrid HSE06; DD-r²SCAN, which is r²SCAN with a share of 1/ε∞ = 0.243 of unscreened exact exchange; the middle-range hybrid HISS; or plain r²SCAN, whose gap is too narrow. The cell has 120 sites, on r²SCAN's lattice, with one mean-value k-point and smooth cutoffs centred on 510 eV (HSE06 and HISS) and 540 eV (DD-r²SCAN and r²SCAN). Each charge's start came from a search of many sites, shapes and spins in r²SCAN and HSE06. HSE06 relaxed those starts. To find two states that a downhill path joins, one charge's structure is then given the other charge and relaxed. Each method relaxed both states at those spins, and followed each along the line through the minima, with closed shells kept unpolarised. Lower electronic states were searched for at both minima's structures, and not at the other points. The points take a looser SCF tolerance than the default, which moved a test's energy by under 0.2 meV. Where the carrier leaves its orbital on the defect, the difference of the two curves is extended as a straight line. Levels have Kumagai and Oba's correction (Phys. Rev. B 89, 195205), and count from that method's own band edges. The ions beyond the cell are added, as a second vibration that a point charge displaces, to the relaxation energies, Huang–Rhys factors, light, barriers and cross-sections. Cross-sections follow Alkauskas, Yan and Van de Walle (Phys. Rev. B 90, 075202), on each method's anharmonic curves. All take HSE06's electron–phonon coupling with the bands within 26 meV of the edge, uncorrected for the cell's charge, and a point charge's Sommerfeld factor at HSE06's harmonic mean mass. That analysis is by our own code. There is no spin–orbit coupling, dispersion term, vibrational entropy or narrowing of the gap by vibrations.", "lab_check": {"result": "This kind missed most of the marks that were set before it was compared with measurements. Only its levels passed. The figures are HSE06's, mostly for Si, Ge and GaN, and no gate oxide or silicon nitride was checked.", "levels": "Passed in HSE06 and DD-r²SCAN, and missed in the other two. 55 of 57 were found, and missed by 0.13 eV on average (10% of the gap), and by up to 0.67. DD-r²SCAN's missed by 0.13, HISS's by 0.18 and r²SCAN's by 0.28. Differences within a host missed by 0.14 eV, which is 90% of their mean size, though those over 0.2 eV had the right sign in 93% of pairs. The only three in oxides (Ga₂O₃ and ZnO) were all about 0.4 eV too shallow (34 to 71% of their depth). HSE06's gaps of GaN and AlN are 8% too narrow, and the other hybrids' 5 to 16% too wide. Oxides' gaps may be further off.", "relaxation_energies": "Missed. 20 were too large by 0.17 eV on average (53% of the measured mean), as an offset and not a factor, and the other hybrids' were larger still. In GaN about 0.07 eV of that comes from how the measured ones are defined. Changes within a host were good to 28%, and those over 0.1 eV had the right sign in 96% of pairs. Ten phonon energies were 37% too low, largely as they leave out the ions beyond the cell.", "light": "Missed. All 16 energies were too low, by 0.45 eV on average (17%; DD-r²SCAN's missed by 12% and HISS's by 11%) and by up to 1.3 in ZnO, though changes over 0.2 eV within a host all had the right sign. Ten widths in GaN were within 11% on average, but their order was unreliable.", "cross_sections": "Missed badly. 30 of 44 got a value. The 16 that release under three times their relaxation energy were off by a median factor of 10, and by up to 10⁵. The other 14 were off by a median factor of about 6,000, and by up to 10¹⁰ or more, nearly all too low, as were all 7 at attractive centres.", "barriers": "Missed. The cross-sections' own had a value for only 11, which missed by 0.02 eV on average, or as much as their size. Of the 16 classical barriers on the curves, 8 were under 0.1 eV, and the rest were 0.12 to 2.3 eV. So a high barrier or a small cross-section here doesn't show that the real capture is slow."}, "known_error": "A random sample, of 69 levels of 25 defects, was repeated in HSE06 in a cell about twice as large, at one k-point. In gaps over 2 eV the levels moved by 0.3% of the gap on average, the relaxation energies by 1.5% of their mean and the barriers by 5% of theirs. In narrower gaps those were 1.3%, 7% and 27%, the last mostly in a few cases. Cross-sections typically moved under twofold, but at worst by over 10⁵ (in Ge). By the later, fuller set of those repeats, about one in nine distances between the minima, and one in seven Huang–Rhys factors, moved by 10% or more. Searching 26 crossings in all coordinates changed their barriers by about 20% of their mean, and lowered 5 by over 0.1 eV. In a small cell, VASP's HSE06 repeated 172 sums of the two relaxation energies to 0.3% of their mean in the wider gaps, and to 0.5% in the narrower. In one more it ended in another electronic state, and was 55% higher. A barrier that rests on an extended curve is rough. Searching 47 defects again, with three times the random moves, found a state that was over 0.1 eV lower at 5 of their 154 stable charges (3%), all in oxides.", "definitions": "Q is the mass-weighted distance along the straight line from the higher charge's minimum (x = 0) to the lower's (x = 1). A charge's relaxation energy is its energy at the other's structure above its own minimum. Its phonon energy is from the cell's curvature along Q about that minimum, and its Huang–Rhys factor counts the phonons in its relaxation. A barrier on the curves is the least classical energy at which the two states meet, with the carrier at its band's edge. Tunnelling or a crossing off the line can make a real activation energy far lower, and a repulsive centre's field adds to it. Marcus's is (released − λ)²/4λ, for the mean relaxation energy λ, where the two are within twofold. A capture is inverted if it releases more than the final charge's relaxation energy. Light's energies are vertical ones, between the level and that band's edge. They're given where they lie in the gap and both charges keep the carrier on the defect, and don't show that it glows. A width is at half height, for a Gaussian. It takes one vibration along the line for all those in the cell, and so is narrower than they would give wherever soft and stiff ones both take part. A cross-section is for direct capture by many phonons alone, into one final structure, and is the coefficient over √(3kT/m), with the density-of-states mass. It leaves out capture through excited or hydrogen-like states, other vibrations, Auger capture and light, so a real one can be far larger. The carrier is taken to be in its band, though many oxides trap holes by themselves. A host's atom between the sites, with an empty site beside it, has sometimes just swung aside by about 1 Å, with its bonds whole. A small v is a vacancy.", "band_gap_eV": {"HSE06": 2.86, "DD-r²SCAN": 3.99, "HISS": 4.05, "r²SCAN": 1.78}, "level_above_valence_band_eV": {"HSE06": 1.07, "DD-r²SCAN": 1.65, "HISS": 1.68, "r²SCAN": 0.35}, "distance_between_the_minima_u½Å": {"HSE06": 3.28, "DD-r²SCAN": 2.9, "HISS": 2.88, "r²SCAN": 3.14}, "longest_move_of_an_atom_Å": {"HSE06": 0.37, "DD-r²SCAN": 0.3, "HISS": 0.29, "r²SCAN": 0.36}, "part_of_each_relaxation_energy_from_ions_beyond_the_cell_eV": 0.28, "states": [{"charge": 1, "net_spin_μB": 1, "structure_in_HSE06": "One S lies on a 3-fold site of O, with 3 Sn at 2.36 to 2.40 Å and 9 O at 2.79 to 2.98 Å. Only an atom's twelve nearest neighbours are counted, and others may be as near as the last.", "relaxation_is_a_rough_one_from_an_extended_curve_in": "r²SCAN", "relaxation_energy_eV": {"HSE06": 0.83, "DD-r²SCAN": 0.89, "HISS": 0.94, "r²SCAN": 0.66}, "phonon_energy_meV": {"HSE06": 23, "DD-r²SCAN": 26, "HISS": 27, "r²SCAN": 21}, "Huang_Rhys_factor": {"HSE06": 27.0, "DD-r²SCAN": 27.0, "HISS": 28.0, "r²SCAN": 21.0}}, {"charge": 0, "net_spin_μB": 0, "structure_in_HSE06": "One S lies 0.41 Å from a 3-fold site of O, with 3 Sn at 2.32 to 2.34 Å and 5 O at 2.81 to 2.85 Å.", "relaxation_energy_eV": {"HSE06": 0.87, "DD-r²SCAN": 0.9, "HISS": 0.94, "r²SCAN": 0.77}, "phonon_energy_meV": {"HSE06": 22, "DD-r²SCAN": 24, "HISS": 25, "r²SCAN": 21}, "Huang_Rhys_factor": {"HSE06": 31.0, "DD-r²SCAN": 29.0, "HISS": 29.0, "r²SCAN": 27.0}}], "electron_capture": {"reaction": "S_O(+1) + e⁻ → S_O(0)", "centre": "attractive", "energy_released_eV": {"HSE06": 1.79, "DD-r²SCAN": 2.34, "HISS": 2.37, "r²SCAN": 1.43}, "Marcus's_barrier_eV": {"HSE06": 0.26, "DD-r²SCAN": 0.59, "HISS": 0.55, "r²SCAN": 0.18}, "emitted_light_eV": {"HSE06": 0.92, "DD-r²SCAN": 1.44, "HISS": 1.44, "r²SCAN": 0.66}, "its_width_at_0_K_eV": {"HSE06": 0.44, "DD-r²SCAN": 0.45, "HISS": 0.46, "r²SCAN": 0.42}, "absorbed_light_that_frees_the_carrier_eV": {"HSE06": 2.63, "DD-r²SCAN": 3.23, "HISS": 3.31}, "doubts_on_the_cross_section": "With the coupling at S_O(+1) instead, HSE06 gives 5.7e-18 cm². An attractive centre often captures much faster through its hydrogen-like states.", "direct_multiphonon_cross_section_at_300_K_cm²": {"HSE06": 4.7e-21, "DD-r²SCAN": 1.9e-24, "HISS": 3.3e-24, "r²SCAN": 7.6e-20}, "its_range_among_the_hybrids_in_decades": 3.4, "in_HSE06": {"coupling_eV_per_u½Å": 0.0002, "coupling_taken_at": "S_O(0)", "Sommerfeld_factor_at_300_K": 7.0, "coefficient_at_300_K_cm³_per_s": 1.2e-13, "cross_section_cm²": {"150 K": 2.4e-21, "450 K": 1e-20}, "its_activation_energy_near_300_K_eV": 0.04}}, "hole_capture": {"reaction": "S_O(0) + h⁺ → S_O(+1)", "centre": "neutral", "energy_released_eV": {"HSE06": 1.07, "DD-r²SCAN": 1.65, "HISS": 1.68, "r²SCAN": 0.35}, "barrier_rests_on_an_extended_curve_in": "r²SCAN", "barrier_on_the_curves_eV": {"HSE06": 0.02, "r²SCAN": 0.04}, "Marcus's_barrier_eV": {"HSE06": 0.01, "DD-r²SCAN": 0.16, "HISS": 0.15, "r²SCAN": 0.05}, "emitted_light_eV": {"HSE06": 0.23, "DD-r²SCAN": 0.76, "HISS": 0.74}, "its_width_at_0_K_eV": {"DD-r²SCAN": 0.44, "HISS": 0.45}, "absorbed_light_that_frees_the_carrier_eV": {"HSE06": 1.94, "DD-r²SCAN": 2.54, "HISS": 2.61, "r²SCAN": 1.12}, "direct_multiphonon_cross_section_at_300_K_cm²": {"HSE06": 2e-14, "DD-r²SCAN": 2.6e-16, "HISS": 4.2e-16, "r²SCAN": 6.3e-15}, "its_range_among_the_hybrids_in_decades": 1.9, "in_HSE06": {"coupling_eV_per_u½Å": 0.033, "coupling_taken_at": "S_O(+1)", "Sommerfeld_factor_at_300_K": 1.0, "coefficient_at_300_K_cm³_per_s": 1.9e-07, "cross_section_cm²": {"150 K": 2.4e-14, "450 K": 1.7e-14}, "its_activation_energy_near_300_K_eV": -0.01}}, "agreement_between_methods": {"the_level_lies": {"in the gap's lower half": "HSE06, DD-r²SCAN, HISS and r²SCAN"}, "the_lower_barrier_on_the_curves_is": {"the hole's": "HSE06, DD-r²SCAN, HISS and r²SCAN"}, "the_electron's_capture_is": {"inverted": "HSE06, DD-r²SCAN, HISS and r²SCAN"}, "the_hole's_capture_is": {"inverted": "HSE06, DD-r²SCAN and HISS", "not inverted": "r²SCAN"}, "range_of_λ_among_the_hybrids_as_percent_of_its_mean": 9}, "atoms_in_HSE06": {"orbital_that_takes_the_carrier": "By Löwdin's projections at x = 0.5 and one k-point, which can make like atoms differ, it has 70% on S1 (mostly p), and 2% on the half of the atoms that is furthest from the defect.", "bonds_and_near_distances_that_change_most_Å_from_+1_to_0": ["Sn2–S1 2.395 → 2.339", "Sn3–S1 2.395 → 2.339", "Sn1–S1 2.363 → 2.317", "O2–Sn4 2.075 → 2.029", "Sn5–O3 2.075 → 2.029", "O1–Sn1 2.077 → 2.119"], "columns": "atom | place at x = 0, in Å from the defect's middle | move to x = 1, in Å | moments at x = 0 and 1, in μB | Bader charges likewise", "nearest_atoms": ["S1 | 0.00 0.00 0.00 | 0.27 -0.26 0.00 | 0.70 0.00 | -0.48 -0.93", "Sn1 | -1.69 -1.66 0.00 | 0.04 0.10 0.00 | 0.02 0.00 | 2.55 2.52", "Sn2 | 1.15 1.18 1.74 | -0.07 -0.05 -0.04 | 0.02 0.00 | 2.54 2.51", "Sn3 | 1.15 1.18 -1.74 | -0.07 -0.05 0.04 | 0.02 0.00 | 2.54 2.51", "O1 | -0.55 -2.36 -1.59 | -0.05 -0.06 -0.04 | 0.02 0.00 | -1.30 -1.31", "O2 | 2.48 -0.39 -1.61 | 0.10 0.04 -0.04 | 0.03 0.00 | -1.31 -1.31", "O3 | 2.48 -0.39 1.61 | 0.10 0.04 0.04 | 0.03 0.00 | -1.31 -1.31", "Sn4 | 3.37 -1.37 -3.21 | 0.02 0.00 0.00 | 0.00 0.00 | 2.63 2.63", "Sn5 | 3.37 -1.37 3.21 | 0.02 0.00 0.00 | 0.00 0.00 | 2.63 2.63"]}, "curves_in_HSE06": {"columns": "x | Q in u½Å | the cell's energy in eV above its own minimum, of S_O(+1) | of S_O(0). Brackets mark a point that the curve leaves out, as one charge's electrons are changing their state there or before it, and a dash one that wasn't obtained.", "points": ["-1.68 | -5.50 | 2.608 | 4.854", "-1.27 | -4.16 | 1.418 | 3.358", "-0.87 | -2.85 | 0.626 | 2.201", "-0.47 | -1.54 | 0.168 | 1.314", "0.00 | 0.00 | 0.000 | 0.594", "0.25 | 0.82 | 0.041 | 0.331", "0.50 | 1.64 | 0.155 | 0.147", "0.75 | 2.46 | 0.330 | 0.037", "1.00 | 3.28 | 0.554 | 0.000", "1.49 | 4.88 | 1.112 | 0.148", "1.98 | 6.47 | (1.803) | 0.626", "2.43 | 7.95 | – | 1.431", "2.87 | 9.40 | – | 2.627"]}, "host_crystal": {"primitive_cell_Å": ["0.0000 0.0000 3.2007", "4.7596 0.0000 0.0000", "0.0000 4.7596 0.0000"], "supercell_matrix": [[-2, 2, -1], [2, -1, -2], [-2, -2, 1]], "nearest_image_Å": 12.4, "means_over_directions_in_r²SCAN": {"optical_permittivity": 4.12, "static_permittivity": 11.2, "mean_longitudinal_optical_phonon_meV": 79}, "masses_of_one_band_and_valley_in_HSE06": {"electron": {"density_of_states": 0.23, "harmonic_mean": 0.23}, "hole": {"density_of_states": 1.4, "harmonic_mean": 1.4}}}, "notes_on_the_results": {"notes_with_values_in_HSE06_unless_they_name_another_method": ["S_O(+1) is never the lowest charge (a negative U), by at least 0.35 eV: +4 and 0 are equal at 1.42 eV from the valence band's edge."]}, "run_times": ["HSE06 relaxation and search for lower electronic states in our DFT code, 3 runs (120 atoms): 16 to 20 s each on one H100.", "HSE06 in our DFT code: both charges' relaxations, the points of both curves, and the searches for lower electronic states (120 atoms): 119 s on one H100.", "HSE06 relaxation of the perfect supercell, and band edges in the primitive cell, in our DFT code (120 atoms): 16 s on one H200.", "HSE06 electron–phonon couplings with the band edges in our DFT code (120 atoms): 98 s on one H100.", "DD-r²SCAN in our DFT code: both charges' relaxations, the points of both curves, and the searches for lower electronic states (120 atoms): 158 s on one H100.", "DD-r²SCAN relaxation of the perfect supercell, and band edges in the primitive cell, in our DFT code (120 atoms): 12 s on one H200.", "HISS in our DFT code: both charges' relaxations, the points of both curves, and the searches for lower electronic states (120 atoms): 171 s on one H100.", "HISS relaxation of the perfect supercell, and band edges in the primitive cell, in our DFT code (120 atoms): 22 s on one H200.", "r²SCAN in our DFT code: both charges' relaxations, the points of both curves, and the searches for lower electronic states (120 atoms): 504 s on 32 vCPUs (AMD EPYC 9755).", "r²SCAN relaxation of the perfect supercell, and band edges in the primitive cell, in our DFT code (120 atoms): 14 s on 32 vCPUs (Intel Xeon)."]}